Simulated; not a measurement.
{"formula": "CeScO3", "space_group": "Pnma", "property": "phonon spectrum", "method": {"name": "harmonic phonons by finite displacements in r²SCAN+U", "program": "The DFT code for the forces and phonopy 4.13 for the interpolation, with our own scripts for the force constants and sums", "known_error": "In our tests of r²SCAN on magnetic insulators, mostly with a U, the highest optical frequency at Γ, without any longitudinal shift, was typically 1% from the measured one and at worst 35% (17 crystals), and the entropy, which lacks the spins' part, up to 22% too low (4)."}, "notes": ["The force constants are from frozen waves at 8 distinct wavevectors, on a superlattice that is at least 11 Å across.", "The LO–TO splitting is from Born charges and ε∞ found by perturbation theory with PBEsol+U, on the crystal as relaxed in PBEsol+U, with a U of 4 eV on Ce, so the longitudinal modes and the highest frequency are less sure than the rest.", "The sums over the modes are given whether or not the crystal survives to each temperature, and leave out anharmonicity, thermal expansion and the spins' part.", "An instability between the calculated wavevectors could be missed, as could a weak one to a uniform strain.", "The Debye temperature is that of a Debye spectrum with the same mean frequency, and can lie far from the usual one, which rests on the sound waves.", "The dispersion's lines are in the reciprocal axes of the conventional cell, and run from Γ up to the wave that doubles the primitive cell. A point with * is interpolated, which is least sure for the lowest branches, and can make a real mode imaginary. At ζ = 0 the longitudinal modes have their shift for that direction.", "Wavevectors q are in the reciprocal axes of the conventional cell.", "The remaining notes are on the crystal's structure and ground state.", "In our tests on UO₂, CeO₂ and CeF₃, the gap in r²SCAN+U was about 1 to 3 eV too narrow (against the measured gaps in Chen and Kaltsoyannis, J. Phys. Chem. C 126, 11426, 2022; Lukens et al., Chemical Science, 2023; and Itoh et al., Journal of Luminescence, 2009).", "r²SCAN+U can choose the wrong magnetic order, or give one to a crystal that really has none."], "caution": "The crystal's structure or ground state is in some doubt; see the notes after the results.", "structure": {"cell": {"a": 5.808, "b": 8.049, "c": 5.626}, "sites": [["Ce", "4c", 0.0527, 0.25, 0.4877], ["Sc", "4a", 0, 0, 0], ["O", "4c", 0.4623, 0.25, 0.6045], ["O", "8d", 0.201, 0.5546, 0.6999]], "relaxed_in": "r²SCAN+U (U = 1 eV on Ce)", "starting_structure": "a calculated one from the Materials Project"}, "values": {"has_imaginary_modes": false, "highest_frequency_cm-1": 660, "optical_frequencies_at_gamma_cm-1": [49, 75, 107, 108, 111, 112, 112, 127, 143, 151, 157, 161, 178, 184, 186, 207, 218, 231, 232, 241, 265, 273, 274, 277, 282, 290, 296, 314, 314, 323, 325, 326, 337, 347, 348, 353, 356, 380, 404, 408, 410, 412, 447, 449, 454, 467, 469, 469, 475, 477, 478, 499, 502, 532, 603, 641, 660], "frequencies_at_zone_boundary_cm-1": {"q = (0, 0, 1/2)": [64, 64, 86, 86, 88, 88, 90, 90, 113, 113, 134, 134, 137, 137, 177, 177, 218, 218, 224, 224, 233, 233, 243, 243, 260, 260, 294, 294, 300, 300, 312, 312, 321, 321, 329, 329, 345, 345, 372, 372, 374, 374, 386, 386, 452, 452, 464, 464, 466, 466, 477, 477, 510, 510, 524, 524, 637, 637, 643, 643], "q = (1/2, 0, 1/2)": [68, 68, 74, 74, 83, 83, 94, 94, 105, 105, 155, 155, 162, 162, 196, 196, 206, 206, 215, 215, 221, 221, 241, 241, 244, 244, 289, 289, 294, 294, 306, 306, 323, 323, 340, 340, 343, 343, 359, 359, 389, 389, 403, 403, 440, 440, 469, 469, 471, 471, 479, 479, 492, 492, 545, 545, 614, 614, 637, 637], "q = (1/2, 0, 0)": [70, 70, 84, 84, 90, 90, 101, 101, 118, 118, 123, 123, 153, 153, 194, 194, 198, 198, 225, 225, 234, 234, 241, 241, 275, 275, 289, 289, 292, 292, 317, 317, 328, 328, 342, 342, 360, 360, 367, 367, 376, 376, 386, 386, 465, 465, 466, 466, 467, 467, 477, 477, 496, 496, 504, 504, 639, 639, 639, 639], "q = (0, 1/2, 0)": [72, 72, 76, 76, 97, 97, 100, 100, 129, 129, 130, 130, 156, 156, 175, 175, 196, 196, 218, 218, 230, 230, 262, 262, 274, 274, 285, 285, 300, 300, 312, 312, 328, 328, 332, 332, 347, 347, 357, 357, 405, 405, 407, 407, 460, 460, 460, 460, 473, 473, 474, 474, 489, 489, 493, 493, 623, 623, 653, 653], "q = (1/2, 1/2, 0)": [75, 75, 75, 75, 94, 94, 94, 94, 115, 115, 115, 115, 183, 183, 183, 183, 206, 206, 206, 206, 257, 257, 257, 257, 278, 278, 278, 278, 308, 308, 308, 308, 335, 335, 335, 335, 358, 358, 358, 358, 381, 381, 381, 381, 464, 464, 464, 464, 474, 474, 474, 474, 495, 495, 495, 495, 643, 643, 643, 643], "q = (1/2, 1/2, 1/2)": [78, 78, 78, 78, 89, 89, 89, 89, 120, 120, 120, 120, 188, 188, 188, 188, 209, 209, 209, 209, 221, 221, 221, 221, 284, 284, 284, 284, 294, 294, 294, 294, 335, 335, 335, 335, 366, 366, 366, 366, 378, 378, 378, 378, 454, 454, 454, 454, 476, 476, 476, 476, 518, 518, 518, 518, 631, 631, 631, 631], "q = (0, 1/2, 1/2)": [83, 83, 84, 84, 89, 89, 94, 94, 99, 99, 120, 120, 161, 161, 169, 169, 209, 209, 232, 232, 244, 244, 248, 248, 271, 271, 280, 280, 302, 302, 315, 315, 321, 321, 326, 326, 350, 350, 361, 361, 377, 377, 385, 385, 455, 455, 461, 461, 471, 471, 474, 474, 507, 507, 524, 524, 638, 638, 645, 645]}, "dispersion_cm-1": {"(ζ, 0, 0)": {"ζ = 0": [0, 0, 0, 49, 75, 108, 108, 111, 112, 112, 127, 143, 151, 157, 161, 184, 186, 207, 209, 218, 231, 235, 241, 265, 274, 277, 282, 290, 292, 296, 314, 320, 323, 325, 337, 347, 348, 353, 356, 380, 398, 404, 408, 412, 440, 447, 449, 454, 467, 469, 475, 477, 478, 499, 502, 529, 603, 636, 641, 660], "ζ = 1/4*": [46, 51, 77, 79, 89, 99, 100, 108, 113, 115, 122, 126, 136, 167, 174, 179, 203, 207, 219, 221, 228, 229, 239, 261, 267, 272, 281, 287, 298, 312, 319, 324, 327, 328, 334, 339, 348, 350, 357, 367, 392, 396, 398, 405, 453, 457, 459, 463, 467, 468, 472, 475, 480, 493, 513, 519, 615, 638, 640, 656], "ζ = 1/2": [70, 70, 84, 84, 90, 90, 101, 101, 118, 118, 123, 123, 153, 153, 194, 194, 198, 198, 225, 225, 234, 234, 241, 241, 275, 275, 289, 289, 292, 292, 317, 317, 328, 328, 342, 342, 360, 360, 367, 367, 376, 376, 386, 386, 465, 465, 466, 466, 467, 467, 477, 477, 496, 496, 504, 504, 639, 639, 639, 639]}, "(0, ζ, 0)": {"ζ = 0": [0, 0, 0, 75, 107, 108, 111, 112, 112, 127, 143, 151, 157, 161, 165, 178, 186, 188, 207, 218, 231, 232, 241, 265, 273, 277, 282, 290, 292, 296, 314, 323, 325, 326, 337, 343, 347, 353, 356, 380, 404, 408, 410, 412, 427, 447, 449, 454, 467, 469, 469, 475, 478, 499, 502, 532, 603, 618, 641, 660], "ζ = 1/4*": [39, 41, 66, 82, 100, 102, 103, 107, 119, 120, 143, 143, 156, 160, 171, 178, 188, 196, 204, 220, 230, 242, 250, 257, 270, 273, 283, 295, 296, 305, 308, 318, 322, 325, 343, 343, 345, 348, 350, 370, 405, 407, 408, 409, 448, 452, 456, 458, 465, 466, 472, 476, 478, 496, 499, 517, 613, 621, 644, 659], "ζ = 1/2": [72, 72, 76, 76, 97, 97, 100, 100, 129, 129, 130, 130, 156, 156, 175, 175, 196, 196, 218, 218, 230, 230, 262, 262, 274, 274, 285, 285, 300, 300, 312, 312, 328, 328, 332, 332, 347, 347, 357, 357, 405, 405, 407, 407, 460, 460, 460, 460, 473, 473, 474, 474, 489, 489, 493, 493, 623, 623, 653, 653]}, "(0, 0, ζ)": {"ζ = 0": [0, 0, 0, 49, 75, 107, 108, 112, 112, 112, 127, 143, 151, 161, 178, 184, 186, 200, 207, 218, 231, 232, 241, 267, 273, 274, 282, 290, 294, 296, 314, 314, 325, 326, 337, 337, 347, 348, 356, 379, 404, 408, 410, 412, 447, 448, 454, 467, 469, 469, 475, 477, 478, 479, 499, 532, 603, 635, 641, 660], "ζ = 1/4*": [48, 52, 67, 73, 93, 93, 105, 107, 109, 113, 117, 119, 147, 168, 182, 187, 189, 200, 203, 221, 227, 241, 254, 258, 261, 265, 282, 284, 310, 317, 317, 322, 322, 326, 331, 334, 338, 341, 349, 368, 384, 395, 397, 406, 449, 453, 456, 468, 468, 468, 474, 477, 493, 494, 515, 531, 618, 636, 638, 657], "ζ = 1/2": [64, 64, 86, 86, 88, 88, 90, 90, 113, 113, 134, 134, 137, 137, 177, 177, 218, 218, 224, 224, 233, 233, 243, 243, 260, 260, 294, 294, 300, 300, 312, 312, 321, 321, 329, 329, 345, 345, 372, 372, 374, 374, 386, 386, 452, 452, 464, 464, 466, 466, 477, 477, 510, 510, 524, 524, 637, 637, 643, 643]}}, "density_of_states": {"bin_width_cm-1": 40, "percent_of_modes": [0, 5, 12, 4, 7, 9, 7, 10, 11, 8, 1, 13, 5, 1, 0, 4, 2]}, "mean_frequency_cm-1": 310, "mean_frequency_by_element_cm-1": {"Ce": 126, "Sc": 295, "O": 376}, "debye_temperature_of_the_mean_frequency_K": 594, "widest_gap_cm-1": 58, "branch_groups": [{"branches": 44, "range_cm-1": [0, 412], "kinetic_energy_percent": {"O": 48, "Ce": 27, "Sc": 25}}, {"branches": 12, "range_cm-1": [427, 545], "kinetic_energy_percent": {"O": 93}}, {"branches": 4, "range_cm-1": [603, 660], "kinetic_energy_percent": {"O": 92}}], "zero_point_energy_meV_per_atom": 57.6, "vibrational_free_energy_meV_per_atom": {"50 K": 57, "100 K": 56, "200 K": 45, "298 K": 27, "600 K": -67, "1000 K": -249}, "vibrational_entropy_J_per_K_mol_atoms": {"50 K": 1.5, "100 K": 5.5, "200 K": 14.3, "298 K": 21.7, "600 K": 37.2, "1000 K": 49.5}, "isochoric_heat_capacity_J_per_K_mol_atoms": {"50 K": 3.4, "100 K": 8.7, "200 K": 16.6, "298 K": 20.3, "600 K": 23.6, "1000 K": 24.4}, "isochoric_specific_heat_at_298_K_J_per_g_K": 0.435, "mean_on_site_force_constant_N_per_m": {"Ce": 182, "Sc": 260, "O": 152}, "rms_displacement_along_one_axis_at_298_K_Å": {"Ce": 0.076, "Sc": 0.063, "O": 0.086}, "rms_displacement_along_one_axis_at_0_K_Å": {"Ce": 0.034, "Sc": 0.039, "O": 0.059}, "rms_displacement_by_axis_at_298_K_Å": {"Ce": {"a": 0.07, "b": 0.084, "c": 0.072}, "Sc": {"a": 0.064, "b": 0.062, "c": 0.063}, "O": {"a": 0.084, "b": 0.09, "c": 0.084}}}, "ground_state": {"method": "r²SCAN+U", "program": "dft", "energy_above_hull_meV_per_atom": 0, "magnetic_order": "antiferromagnetic", "kind_of_order_is_decided_in_this_method": false}, "notes_on_the_results": {"notes": ["The optical frequencies at Γ are without the shift of the longitudinal modes, which takes none above the highest.", "The zone's boundary is listed only where a wave doubles the cell. The softest mode there has 81% of its kinetic energy on Ce and 19% on O, and moves the atoms mostly along b.", "The forces are those of its calculated antiferromagnetic order at 0 K.", "The remaining notes are on the crystal's structure and ground state.", "Learned potentials relaxed some other structures of this formula and put them higher, and DFT didn't calculate them, so one may still be lower.", "The magnetic order is undecided, since the lowest states are too close to rank with confidence.", "The gap depends on the order: in r²SCAN+U and on the same k-points, another state, with a net moment of 0.5 μB per formula unit, has a gap that is 0.16 eV narrower."]}, "run_times": {"this_property": ["r²SCAN+U single point, 75 runs (spin-polarised): from 87 s (20 atoms, 128 k-points) to 16 min (40 atoms, 64 k-points) on 16 vCPUs (AMD EPYC), summing to 13 h.", "r²SCAN+U single point, 6 runs (40 atoms, spin-polarised): from 7.0 min (64 k-points) to 14 min (4×4×4 k-mesh) on 32 vCPUs (AMD EPYC), summing to 70 min.", "PBEsol+U single point, 5 runs (20 atoms, spin-polarised): from 28 s (24 k-points, light settings) to 3.3 min (150 k-points) on 4 vCPUs (AMD EPYC), summing to 6.8 min.", "PBEsol+U search for the lowest filling of the orbitals, 2 runs (20 atoms, 12 k-points, spin-polarised, light settings): 24 to 46 s each on 4 vCPUs (AMD EPYC).", "PBEsol+U relaxation (20 atoms, 36 k-points, spin-polarised, 8 steps): 88 s on 16 vCPUs (AMD EPYC).", "PBEsol+U single point with band energies, 2 runs (20 atoms, 150 k-points, spin-polarised): 46 s (bands at 14 k-points) and 58 s (bands at 72 k-points) on 16 vCPUs (AMD EPYC).", "PBEsol+U DFPT permittivity and Born charges with their ground state (20 atoms, 72 k-points, 288-point k-mesh for the field's response in a reduced basis, spin-polarised): 5.2 min on 16 vCPUs (AMD EPYC).", "phonopy, phonon spectrum and thermal properties from given force constants (20 atoms): 3 s on 4 vCPUs (AMD EPYC).", "phonopy, phonon density of states from given force constants (20 atoms): 2 s on 4 vCPUs (AMD EPYC).", "phonopy, phonon dispersion from given force constants (20 atoms): 2 s on 4 vCPUs (AMD EPYC).", "Together these used 247 vCPU-hours."]}}